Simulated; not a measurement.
{"formula": "Mn2B2C10O11Br2", "space_group": "C2/c", "property": "relaxed structure and formation energy", "method": {"name": "r²SCAN+rVV10", "program": "dft", "known_error": "On crystals of molecules or chains in our tests, it missed measured formation enthalpies by 0.07 eV per atom and volumes by 3% on average. Its competing phases and elements may have used any of our builds. Put on one zero, their energies agreed within 0.13 meV per atom in nine of ten, but about one magnetic run in fifty ended in another state."}, "notes": ["The hull is built from a list of measured and predicted phases of these elements, in the same method. Most of those were relaxed by a learned potential and then loosely by DFT, which in a few left the potential's cell as it was.", "In our tests the cohesive energies of 22 transition metals missed by 0.4 eV per atom on average, and a compound carries its elements' errors in proportion.", "The cohesive energy is relative to free atoms, and not to free molecules.", "A label such as C1 counts that element's sites, in the structure's order.", "Our list of phases has no other structure of this formula, so none was compared.", "In a crystal of molecules, the gap in r²SCAN+rVV10 was typically 35 to 45% narrower than by G₀W₀ in our tests."], "values": {"formation_energy_eV_per_atom": -0.794, "energy_above_hull_meV_per_atom": 537, "cohesive_energy_eV_per_atom": 5.64, "band_gap_eV": 4.12, "gap_is_direct": false, "least_direct_gap_eV": 4.15, "density_g_per_cm3": 2.31, "volume_Å3_per_atom": 15.66, "magnetic_order": "none", "dimensions_of_bonding": 0, "is_polar": false, "nearest_neighbours_Å": {"C–O": 1.14, "B–O": 1.34, "Mn–C": 1.83, "B–Br": 1.98}, "neighbours": {"Mn": "5 C at 1.83 Å and 1 B at 2.11 Å [MnC₅B octahedron, angles 83 to 97°]", "B": "1 O at 1.34 Å, 1 Br at 1.98 Å and 1 Mn at 2.11 Å", "C1, C2, C3, C4 and C5": "1 O at 1.14 Å and 1 Mn at 1.83 Å (O–C–Mn 177 to 179°)", "O1": "2 B at 1.34 Å (160° apart)", "O2, O3, O4, O5 and O6": "1 C at 1.14 Å", "Br": "1 B at 1.98 Å"}, "lowest_mixture_of_other_formulas": [{"formula": "CO2", "space_group": "Pa-3", "share_of_atoms": 0.357, "formation_energy_eV_per_atom": -1.384, "structure_is_from": "the Materials Project"}, {"formula": "Mn3B7O13Br", "space_group": "F-43c", "share_of_atoms": 0.254, "formation_energy_eV_per_atom": -2.466, "structure_is_from": "the Materials Project"}, {"formula": "C", "share_of_atoms": 0.241}, {"formula": "MnBr2", "space_group": "P-3m1", "share_of_atoms": 0.095, "formation_energy_eV_per_atom": -1.219, "structure_is_from": "the Materials Project"}, {"formula": "MnCO3", "space_group": "R-3c", "share_of_atoms": 0.053, "formation_energy_eV_per_atom": -1.782, "structure_is_from": "the Materials Project"}], "energy_above_that_mixture_meV_per_atom": 537}, "measured": ["Measured at 173 K: a = 25.022 Å, b = 6.329 Å, c = 13.156 Å and β = 120.05° (Braunschweig et al., Organometallics, 2006; COD 4075572). The relaxed volume is 6.2% smaller. In the measured cell, the relaxed fractional coordinates put every atom within 0.13 Å of its measured place.", "Measured: volume 16.70 Å³/atom (173 K, diffraction)."], "structure": {"cell": {"a": 24.762, "b": 6.13, "c": 12.845, "beta": 119.86}, "sites": [["Mn", "8f", 0.1299, 0.0079, 0.2827], ["B", "8f", 0.0615, 0.1261, 0.8157], ["C", "8f", 0.0806, 0.2508, 0.2282], ["C", "8f", 0.0833, 0.1176, 0.6348], ["C", "8f", 0.1616, 0.1161, 0.4349], ["C", "8f", 0.1734, 0.2467, 0.8429], ["C", "8f", 0.1882, 0.1261, 0.2506], ["O", "4e", 0, 0.9129, 0.25], ["O", "8f", 0.0504, 0.4037, 0.196], ["O", "8f", 0.0528, 0.1933, 0.5423], ["O", "8f", 0.1789, 0.1831, 0.5293], ["O", "8f", 0.1996, 0.4063, 0.8814], ["O", "8f", 0.2232, 0.2033, 0.2286], ["Br", "8f", 0.0838, 0.3231, 0.9534]], "relaxed_in": "r²SCAN+rVV10", "before_relaxation": {"source": "a measured one from the Crystallography Open Database", "space_group": "C2/c", "cell": {"a": 25.022, "b": 6.329, "c": 13.156, "beta": 120.05}, "sites": [["Mn", "8f", 0.1283, 0.007, 0.2812], ["B", "8f", 0.0609, 0.1215, 0.8127], ["C", "8f", 0.078, 0.2427, 0.2248], ["C", "8f", 0.0836, 0.1197, 0.6352], ["C", "8f", 0.1614, 0.116, 0.4314], ["C", "8f", 0.1723, 0.2414, 0.8414], ["C", "8f", 0.1872, 0.124, 0.2507], ["O", "4e", 0, 0.9167, 0.25], ["O", "8f", 0.0477, 0.387, 0.1917], ["O", "8f", 0.0556, 0.197, 0.5463], ["O", "8f", 0.1802, 0.1817, 0.523], ["O", "8f", 0.1983, 0.3945, 0.878], ["O", "8f", 0.2224, 0.1974, 0.2312], ["Br", "8f", 0.0823, 0.3145, 0.9462]]}}, "notes_on_the_results": {"notes": ["DFT reaches this structure both by itself and after a learned potential has taken the relaxation's first steps. No distortion of lower symmetry was looked for, except any that an order of spins or orbitals brings, so the crystal may be unstable against one.", "Its volume ends 6% smaller than in the measured structure from which it began. The calculation leaves out thermal and zero-point expansion.", "The strongest bonds, judged by their lengths, form separate Mn₂B₂C₁₀O₁₁Br₂ groups, and the shortest contact between those is O–O at 2.92 Å.", "The formation energy is relative to antiferromagnetic δ-Mn (lower in r²SCAN+rVV10 than its usual form), α-rhombohedral B, graphite, O₂ molecules and solid Br₂.", "The relaxed crystal is itself among the listed phases, and the Materials Project or the COD lists a sample in its space group.", "No moments survive from a start with parallel spins.", "The band gap is indirect, from a point near k = (0, 0.33, 0) to the zone-boundary point k = (1, 0, 0). The least direct gap lies at Γ. Here k is in the reciprocal axes of the conventional cell."]}, "run_times": {"relaxation_and_ground_state": ["The learned potential PET-OMat, first guess at the structure, which DFT may not use (54 atoms): 22 s on 4 vCPUs (Intel Xeon).", "r²SCAN+rVV10 single point, 2 runs (54 atoms, spin-polarised): 19 s (16 k-points) and 29 s (12 k-points) on 16 vCPUs.", "r²SCAN+rVV10 relaxation, 2 runs (54 atoms): 6 s (10 k-points, 6 steps) and 6 s (12 k-points, 10 steps) on one H100 GPU.", "r²SCAN+rVV10 relaxation, 2 runs (54 atoms, 2 steps): 9 s (16 k-points) and 30 s (48 k-points) on 16 vCPUs.", "r²SCAN+rVV10 single point with band energies, 2 runs (54 atoms, 16 k-points): 25 s (bands at 19 k-points) and 52 s (bands at 39 k-points) on 16 vCPUs (Intel Xeon).", "Together these used 45 vCPU-minutes and 12 s of an H100."]}}